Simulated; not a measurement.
{"formula": "Na2CdMnCl6", "space_group": "R3", "property": "magnetic ground state among collinear orders", "method": {"name": "r²SCAN+U (U = 1.7 eV on Mn)", "program": "dft", "known_error": "On oxides and halides with a U in our tests, it told rightly whether a magnet has a net moment or is an antiferromagnet in 158 of 184, missed measured ordered moments by 0.3 μB on average, and gave an order to 10 of 11 that really have none. Its competing phases and elements may have used any of our builds. Put on one zero, their energies agreed within 0.13 meV per atom in nine of ten, but about one magnetic run in fifty ended in another state."}, "notes": ["The moments are spins alone, and a site's is that within a sphere whose radius is about 0.4 of its atom's shortest bond.", "In our tests on five chlorides and bromides, the gap in r²SCAN with a U was up to 1.5 eV too narrow."], "caution": "Some of these results are doubtful; see the notes after them.", "values": {"magnetic_order": "antiferromagnetic", "kind_of_order_is_decided_in_this_method": true, "net_moment_μB_per_formula_unit": 0.0, "site_moments_μB": {"Mn": [4.5, -4.5]}, "list_of_orders": [{"order": "the ground state's order (spins opposed in 2/3 of the Mn–Mn pairs at 6.78 Å and 2/3 at 7.13 Å)", "energy_meV_per_magnetic_atom": -2.0}, {"order": "spins opposed in none of the Mn–Mn pairs at 6.78 Å and all at 7.13 Å", "energy_meV_per_magnetic_atom": -1.7}, {"order": "spins opposed in 2/3 of the Mn–Mn pairs at 6.78 Å and 1/3 at 7.13 Å", "energy_meV_per_magnetic_atom": -1.2}, {"order": "parallel spins", "energy_meV_per_magnetic_atom": 0}]}, "structure": {"cell": {"a": 6.776, "c": 17.892}, "sites": [["Na", "3a", 0, 0, 0], ["Na", "3a", 0, 0, 0.4981], ["Cd", "3a", 0, 0, 0.2024], ["Mn", "3a", 0, 0, 0.7013], ["Cl", "9b", 0.0454, 0.707, 0.7743], ["Cl", "9b", 0.0505, 0.3522, 0.2768]], "relaxed_in": "r²SCAN+U (U = 1.7 eV on Mn)", "starting_structure": "a calculated one from the Alexandria database"}, "ground_state": {"method": "r²SCAN+U", "program": "dft", "energy_above_hull_meV_per_atom": 21}, "notes_on_the_results": {"notes": ["By their coarse meshes of k-points, the list's energies can be several meV off.", "Spins are opposed in 2/3 of the Mn–Mn pairs at 6.78 Å and in 2/3 at 7.13 Å. The spins form alternating (012) layers, 4.9 Å apart. With its spins parallel, the net moment is 5.00 μB per formula unit, which counts the spin outside the spheres too.", "This is the lowest state found from four collinear starts. The list's distances and energies, per Mn, are from rougher runs with fewer k-points, on the structure relaxed from parallel spins. With the full k-points, and relaxed only where that promised a gain, this state lies 2.0 meV per Mn below parallel spins. Relaxing this order promised next to no gain, so its structure is the one to which the parallel start relaxed."]}}